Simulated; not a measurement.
{"formula": "V5NiPt4", "space_group": "P4/mmm", "property": "electric field gradients and quadrupole couplings", "method": {"name": "r²SCAN", "program": "dft", "known_error": "In our tests on 74 crystals, none a known magnet or with a U, 83 quadrupole couplings lay typically 10% from the measured ones, but small ones can be far off, and in four salts with nearly degenerate d orbitals Fe's Mössbauer splittings were mostly 1.6 to 3 times too large."}, "notes": ["Spin–orbit coupling is left out, which can move the gradients at and beside Pt. In our tests it moved some heavy elements' by next to nothing, and Bi's in Bi₂Se₃ by over half.", "The gradients are those of the magnetic state, whose order, uneven filling of the orbitals or slight distortion can give a site a gradient or an asymmetry that the structure's symmetry forbids.", "The remaining notes are on the crystal's structure and ground state.", "r²SCAN can give a metal moments that are too large, or that the real one lacks, and can choose the wrong order."], "caution": "Some of these results are doubtful; see the notes after them.", "structure": {"cell": {"a": 2.691, "c": 19.024}, "sites": [["V", "1a", 0, 0, 0], ["V", "2g", 0, 0, 0.2048], ["V", "2g", 0, 0, 0.4097], ["Ni", "1d", 0.5, 0.5, 0.5], ["Pt", "2h", 0.5, 0.5, 0.1023], ["Pt", "2h", 0.5, 0.5, 0.3061]], "relaxed_in": "r²SCAN", "starting_structure": "a calculated one from the Alexandria database"}, "values": {"sites": null}, "ground_state": {"method": "r²SCAN", "program": "dft", "energy_above_hull_meV_per_atom": 66, "magnetic_order": "ferrimagnetic"}, "notes_on_the_results": {"notes": ["The gradients are for atoms at rest. Vzz is the tensor's principal value of largest size, in 10²¹ V/m², and η its asymmetry. A site's number counts its element's sites in the structure's order. None is given as a value, since a gradient at Pt didn't settle.", "The gradient at Pt1 didn't settle, since its Vzz of about −0.17 changes by 0.30 on a coarser mesh of k-points.", "At Pt2, Vzz = +2.15 along c and η = 0.06. A coarser mesh of k-points changes it by 8%.", "By Löwdin's projections, Pt2's d orbitals hold 8.88 electrons, and dxy + dx²−y² − (dxz + dyz)/2 − dz² is −0.01, with z along the axis of Vzz. These counts move charge from anions to cations, so they compare only between sites with like neighbours, and to about 0.03 electron. A positive imbalance makes Vzz more positive, but uneven p orbitals, which aren't counted, often outweigh it.", "Vzz at other sites: V1 +2.24 to +2.34, V2 +2.13 to +2.30, V3 +2.56 to +3.33, Ni −2.53.", "At another element's site that isn't called unsure, a coarser mesh of k-points may change the gradient by up to a quarter, or by 0.04 × 10²¹ V/m² where it is small."]}, "run_times": {"this_property": ["r²SCAN single point with electric field gradients, 2 runs (20 atoms, spin-polarised, 800 eV cutoff): 2.1 min (324 k-points) and 4.1 min (676 k-points) on 16 vCPUs (AMD EPYC).", "r²SCAN single point (20 atoms, 324 k-points, spin-polarised): 88 s on 16 vCPUs (AMD EPYC).", "Together these used 2.0 vCPU-hours."]}}